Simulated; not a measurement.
{"formula": "Sc3Pd2AuIn3", "space_group": "P-62m", "property": "orbital make-up of the electronic states", "method": {"name": "r²SCAN, with Löwdin's projections of the states", "program": "our DFT code", "known_error": "In our tests on 61 crystals, our DFT code and VASP agreed within 0.05 eV on a centre and 1 point on a share nine times in ten, but another choice of orbitals often changes a share by 10 to 60% of itself, and typically moves a centre by 0.1 eV, or by 0.3 for an early metal's d and 0.7 for a metal's p."}, "notes": ["Our DFT code projects the states on free atoms' orbitals, made orthogonal by Löwdin's method, and our own script averages over energy, so counts and shares are approximate.", "A shell's centre is the mean energy of the middle 80% of its filled states, over all its element's atoms, and its marks are the means around their 10% and 90% points. Its count includes its share of the bonds, so a formally empty shell has one too.", "Energies are from the Fermi level, and states are counted down to −12 eV, or −17 for Sc 3d, In 5s and In 5p. A shell may have gaps between its marks, so its centre is a mean and needn't be a level. Weight in a distant band can pull a mark far out, and the centre too.", "Densities of states are of both spins, and are converged to about 5%, except beside narrow peaks and in dips. Those at the Fermi level are averaged over about 0.1 eV, so beside a steep edge they take in its tail.", "The rest of the states lies in shells that aren't named, such as most elements' outer s, or in no orbital, as between the atoms. Most metals' empty p shells aren't projected on, so their neighbours' counts and shares take in part of that weight.", "The d shell of Sc is wide enough to take in part of the neighbours' states, so its weight in the filled states and at the Fermi level can be too high.", "These states are calculated without spin–orbit coupling, which would split Au 5d and In 5p."], "structure": {"cell": {"a": 7.725, "c": 3.429}, "sites": [["Sc", "3f", 0.3916, 0, 0], ["Pd", "2d", "1/3", "2/3", 0.5], ["Au", "1a", 0, 0, 0], ["In", "3g", 0.7148, 0, 0.5]], "relaxed_in": "r²SCAN", "starting_structure": "a calculated one from the Open Quantum Materials Database"}, "values": {"filled_shells": {"Sc 3d": {"electrons_per_atom": 1.7, "centre_eV": -1.89, "lower_mark_eV": -5.1, "upper_mark_eV": -0.2}, "Pd 4d": {"electrons_per_atom": 9.3, "centre_eV": -3.34, "lower_mark_eV": -4.1, "upper_mark_eV": -2.3}, "Au 5d": {"electrons_per_atom": 9.5, "centre_eV": -5.34, "lower_mark_eV": -6.5, "upper_mark_eV": -4.1}, "In 5s": {"electrons_per_atom": 1.2, "centre_eV": -5.95, "lower_mark_eV": -8.2, "upper_mark_eV": -1.9}, "In 5p": {"electrons_per_atom": 2.5, "centre_eV": -2.66, "lower_mark_eV": -6.2, "upper_mark_eV": -0.4}}, "states_at_the_fermi_level_per_eV_per_atom": 0.42, "mean_states_per_eV_per_atom_in_ranges_from_the_fermi_level": {"−1.5 to 0 eV": 0.54, "−0.3 to 0 eV": 0.57, "0 to 0.3 eV": 0.35, "0 to 1.5 eV": 0.58}, "shares_at_the_fermi_level_percent": {"Sc 3d": 56, "In 5p": 24, "Pd 4d": 5, "Au 5d": 1, "In 5s": 1, "the rest": 13}, "states_at_the_fermi_level_per_eV_per_atom_of_its_element": {"Sc 3d": 0.71, "Pd 4d": 0.1, "Au 5d": 0.041, "In 5s": 0.013, "In 5p": 0.3}}, "ground_state": {"method": "r²SCAN", "program": "our DFT code", "energy_above_hull_meV_per_atom": 33, "magnetic_order": "none"}, "notes_on_the_results": {"notes": ["Within 1.5 eV of the Fermi level the density of states, per eV and atom and averaged over about 0.1 eV, is highest (1.02) at +1.05 eV. Within 1.5 eV of the Fermi level it is lowest (0.24) at +0.40 eV."]}, "run_times": {"this_property": ["Our DFT code, r²SCAN single point with density of states (9 atoms, 360 k-points, 1,900-point k-mesh for the density of states): 26 s on 16 vCPUs (AMD EPYC)."]}}